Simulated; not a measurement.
{"formula": "Tl2TeO3", "space_group": "P2_1/c", "property": "point defect", "of": {"defect": "Te on Tl's site", "site_is_one_of": [["Tl", "4e", 0.0044, 0.2348, 0.3854], ["Tl", "4e", 0.3079, 0.2305, 0.1884]]}, "method": {"name": "r²SCAN+rVV10 supercell at one k-point, searched from several starting structures in PBEsol, corrected for its size, and set against HSE06's band edges", "program": "VASP 6.6.1, with our DFT code for the band edges and the permittivity, and pydefect 0.10.1 for the correction"}, "notes": ["Charges from +3 to +1 were calculated, in a supercell of 48 atoms whose images lie 9.6 Å apart. There, at one mean-value k-point, away from Γ, VASP relaxed eleven defect structures with PBEsol, and then, with r²SCAN+rVV10, the best at each charge that the defect held. A relaxation stops, often at its first step in the second functional, once it is predicted to gain under 4 meV more in the first or 8 meV in the second, and that gain is counted. One that runs out of steps may have up to 50 meV left. The size correction (after Kumagai and Oba) uses a static permittivity of 17 to 20 by axis.", "Only the nearest neighbours are listed, so longer bonds may be left out.", "The remaining notes are on the crystal's structure and ground state.", "The gap in r²SCAN+rVV10 is typically 20 to 30% too narrow, by our tests."], "caution": "Some of these results are doubtful; see the notes after them.", "structure": {"cell": {"a": 8.877, "b": 4.824, "c": 11.693, "beta": 109.48}, "sites": [["Tl", "4e", 0.0044, 0.2348, 0.3854], ["Tl", "4e", 0.3079, 0.2305, 0.1884], ["Te", "4e", 0.3339, 0.7494, 0.4291], ["O", "4e", 0.1142, 0.7006, 0.3424], ["O", "4e", 0.3312, 0.1384, 0.4265], ["O", "4e", 0.4078, 0.6956, 0.2976]], "relaxed_in": "r²SCAN+rVV10", "starting_structure": "a calculated one from the Materials Cloud three-dimensional crystals database, as copied in the data set Massive Atomic Diversity"}, "values": {"stable_charges": null, "transition_levels": null, "formation_energy_with_fermi_level_at_valence_band_top_eV": null, "formation_energy_with_fermi_level_in_mid_gap_eV": null}, "ground_state": {"method": "r²SCAN+rVV10", "program": "our DFT code", "energy_above_hull_meV_per_atom": 0, "magnetic_order": "none"}, "notes_on_the_results": {"notes": ["The band edges are HSE06's, by our DFT code, 3.1 eV apart. Aligned by the mean electrostatic potential, HSE06's valence-band top lies 0.28 eV below r²SCAN+rVV10's, and its conduction-band bottom 0.22 eV above r²SCAN+rVV10's, whose gap is 2.60 eV with the supercell's settings. These values leave out spin–orbit coupling, which narrows the ground state's gap by 0.10 eV. Unless it is said below, a deep level stays put while those edges move, so its depth changes by that edge's shift.", "The defect's levels aren't settled, since at a charge of +3 and +1 the whole cell rearranged. Started from the same rearrangement, the perfect supercell gains nothing that matters in PBEsol, so the rearrangement is the defect's own, and reaches too far for this cell.", "The study goes on without counting those runs of the defect, so none of the numbers below is settled. That leaves no calculated state at a charge of +3 and +1, though one there may be stable. It may lie far lower, so any formation energy below may be far too high, and any charge beyond those that were calculated is a guess. As the Fermi level rises through the gap, the defect's charge goes from +2 to +1, then 0. (+2/+1) isn't settled: at a charge of +1, a state that holds its electron may be missing. (+1/0) isn't settled: at a charge of +1, a state that holds its electron may be missing. It isn't known whether the defect can turn negative.", "At a charge of +2, with one unpaired electron and 50% of the atoms' spin on one Te, it has 3 O at 1.90 to 3.04 Å, where Tl had 4 O at 2.52 to 2.86 Å (of which 1 O is now 3.15 Å away), and lies 0.4 Å off the site, and 2 O atoms have moved 0.6 to 0.7 Å off their sites.", "Formation energy, not settled: 1.71 eV with the Fermi level in mid-gap (−1.39 eV at the valence-band top and 4.59 eV or less at the conduction-band bottom), under the conditions of growth that favour the defect most, with chemical potentials, counted from the elements at 0 K, of −0.14 eV for Te and −0.44 eV for Tl, in equilibrium with solid Tl₂Te from the Materials Project and solid Tl₂Te₂O₅ from the Materials Project. Under the conditions that favour it least, it costs 0.79 eV more. Where the energy is below zero, the defect would form until it had moved the Fermi level.", "At a charge of +3 and +1 at least one starting structure didn't settle, or rearranged the whole cell, and is left out. It didn't settle on every site, so a lower one may have been missed.", "These further numbers aren't settled. States at a charge of +3 and +1 aren't counted, since the whole cell rearranged. If they are counted, then by r²SCAN+rVV10's own states, at +3, +2 and +1, the metastable (+2/+1) lies 1.31 eV above the valence-band top, and (+3/+1) lies 1.51 eV above the valence-band top. The formation energy in mid-gap is then 1.47 eV, under the conditions of growth that favour the defect most."], "on_the_method": {"known_error": "This sort of defect wasn't checked systematically, but donors' levels deeper than 0.1 eV were 0.4 eV from measured ones on average, and anion vacancies' 0.6 eV; formation energies were 0.5 eV off for Schottky and Frenkel pairs, nearly all in halides, and a like calculation of neutral oxygen vacancies was 0.8 eV off."}}, "run_times": {"this_property": ["Our DFT code, r²SCAN single point (24 atoms, 18 k-points): 15 s on 4 vCPUs (AMD EPYC).", "Our DFT code, r²SCAN single point (24 atoms, 96 k-points): 14 s on 16 vCPUs (AMD EPYC).", "Our DFT code, r²SCAN single point with band energies, 4 runs (24 atoms, 18 k-points): from 8 s (bands at 15 k-points) to 21 s (bands at 74 k-points) on 16 vCPUs (AMD EPYC), summing to 54 s.", "Our DFT code, HSE06 single point with band energies (24 atoms, 18 k-points, bands at 2 k-points): 3.0 min on 16 vCPUs (AMD EPYC).", "Our DFT code, r²SCAN single point with band energies (24 atoms, 50 k-points, bands at 4 k-points): 27 s on 4 vCPUs (Intel Xeon Platinum 8175M).", "Our DFT code, r²SCAN DFPT Γ-point phonons, permittivity and Born charges with their ground state (24 atoms, 36 k-points, further k-points of its own for the field's response): 2.1 min on 16 vCPUs (Intel Xeon 6975P-C).", "pydefect, finite-size charge corrections, 15 runs: 2 to 3 s each on 4 vCPUs (AMD EPYC), summing to 44 s.", "Its runs, timed or not, include those on the perfect crystal, and any on an element, but not those behind its hull of competing phases."]}}